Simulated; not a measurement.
{"series": "Guests making the same hops into vacancies of amorphous Ti₃₈B₂₅N₃₇, in which only the guest changes", "guest": "Bi", "host": "amorphous Ti₃₈B₂₅N₃₇", "what": "One Bi atom on a site of Ti, hopping into a vacancy of that site's element beside it. A real glass needn't diffuse by vacancies, which can close up, above all when it's warm.", "method": "Plane-wave PAW DFT in our DFT code, in neutral cells at the host's own lattice, with a Gaussian smearing of 0.1 eV and no vibrational terms. r²SCAN relaxed the atoms to about 0.025 eV/Å, and ran climbing-image elastic bands to 0.06, at the one k-point (¼, ¼, ¼) and without the program's default test that a top has only one unstable direction. Its energies are single points with a search for lower electronic states, on a shifted 2×2×2 mesh, with a smooth cutoff centred on 510 eV, and are extrapolated to no smearing. PBEsol and RPBE have the same structures, scaled to the host's volume in that functional, with no relaxation or search of their own, so a very low barrier can come out negative. They start from r²SCAN's state, or for a foreign guest from V to Ni afresh, with a moment on it.", "search": "The learned potential PET-MAD-S 1.6 tried 24 random vacancies, each with up to three of its nearest like atoms. 24 stayed open at both ends of a hop with a barrier, and each took its easiest such hop. r²SCAN ran 12 of them for the host's own atom, and these are among those that it confirmed. So they aren't a fair sample of all its sites, and probably favour that atom over a guest. A guest starts from that atom's band. The potential also relaxed three bowed paths for it, and r²SCAN ran the lowest that went another way, if that was about as low. Other neighbours' hops, and the vacancy's way back round the guest, weren't tried.", "definitions": "The substitution energy is that of exchanging a host atom for the guest, with both elements as reservoirs. It and the binding count from any lower state to which the host relaxed once its atom was put back (host_settled_by_eV). A vacancy's formation energy is against its own element too. The binding is positive where the guest makes the vacancy cheaper to form. The barrier is the path's top over its start. The activation over the host's own atom is the guest's barrier, less that atom's on the same hop and less the binding. An element's reference is its crystal, relaxed in each functional: rhombohedral Bi; hexagonal close-packed Ti. A rate is (kT/h) exp(−barrier/kT), with that prefactor assumed, for a guest that is already at the start. It ignores the hop back, and so is no rate of diffusion. Neighbours lie within 0.45 Å of the sum of the two covalent radii. Charges and volumes are Bader's, and are null where the program warned of unstable basins at or beside the guest, and for Be, whose charges proved erratic. Moments are Hirshfeld's, and in a host that is otherwise no magnet a small one on the cell alone may be an artefact. atoms_near lists those within 3.6 Å of the guest, by their x, y and z from it in Å. band is at the one k-point, and gives each image's distance of the guest from its start in Å, and its energy in eV. Of the other bands, an unfinished one was usually stopped as too high, so its top is no saddle, and one to no well ends under 0.05 eV below its top. band's_warnings are the program's own codes. estimated_change_at_a_relaxed_volume_eV comes from the pressures and the bulk modulus, and isn't included in any value.", "lab_check": "This sort of host hasn't been checked. In metallic glasses, changes between guests in the main method's mean activation over the host's own atom missed those in measured activation energies of diffusion by 105% of their size.", "known_errors": "Sites differ, and one guest's barriers in one host scatter by a median 60% of their mean. A missed path leaves a barrier too high. Twice as many bowed paths from another seed moved 48 barriers by a mean of 0.000 eV (0.0% of their mean size). Going from the one k-point to the mesh moved 1309 barriers of voids and vacancies by a mean of 0.05 eV (5% of their mean size), and a 3×3×3 mesh then moved 16 voids' barriers by a mean of 0.02 eV (1% of their mean size). VASP's r²SCAN, on the same structures, differed from 23 barriers by a mean of 0.005 eV (0.5% of their mean size). The test of a top's order left 13 voids' barriers unchanged, 12 of them in metallic glasses. Three more, in trial cells of nitrides, gave no comparison, as the repeat found a lower start. No larger cell was tried.", "the_host": {"cells": "3 periodic cells with no surface, chosen from four or five for a low energy and no strong Bragg peak, though so small a cell can be partly ordered or demixed. Learned potentials quenched them from the melt (NEP89, under 1 GPa, at about 7 and 8 K/ps; PET-MAD-S 1.6 at about 300 K/ps), with springs to keep hot anions from pairing. The learned PET-MAD-S 1.6 annealed each briefly and kept whichever of 400 or more local disturbances, swaps of unlike atoms among them, lowered it, and r²SCAN relaxed it to about zero stress. Such a glass can still settle further, and a deposited film can be more porous, less pure or crystalline.", "atoms_in_a_cell": {"B": 30, "N": 45, "Ti": 45}, "in_r²SCAN_without_spin": {"density_g_cm3": 4.27, "one_cell's_rough_bulk_modulus_GPa": 180, "states_at_the_Fermi_level_per_eV_and_atom": 0.31, "mean_Bader_charges_e": {"B": 0.27, "N": -1.88, "Ti": 1.7}}}, "over_the_hops": {"on_Ti_sites": {"substitution_energy_eV": {"count": 4, "mean": {"r²SCAN": 5.95, "PBEsol": 5.63, "RPBE": 5.47}, "r²SCAN's_range": [5.04, 7.04], "r²SCAN's_standard_error": 0.49, "methods'_agreement_beyond_0.05_eV": {"on_each_member's_sign": {"agree": 4, "disagree": 0}, "on_each_pair's_order": {"agree": 6, "disagree": 0}}}, "binding_to_the_vacancy_eV": {"count": 2, "mean": {"r²SCAN": 0.68, "PBEsol": 0.6, "RPBE": 0.59}, "r²SCAN's_range": [0.53, 0.84], "r²SCAN's_standard_error": 0.16, "methods'_agreement_beyond_0.05_eV": {"on_each_member's_sign": {"agree": 2, "disagree": 0}, "on_each_pair's_order": {"agree": 1, "disagree": 0}}}, "barrier_eV": {"count": 3, "mean": {"r²SCAN": 0.49, "PBEsol": 0.5, "RPBE": 0.44}, "r²SCAN's_range": [0.12, 1.19], "r²SCAN's_standard_error": 0.35, "methods'_agreement_beyond_0.05_eV": {"on_each_member's_sign": {"agree": 2, "disagree": 0, "too_close_to_tell": 1}, "on_each_pair's_order": {"agree": 2, "disagree": 1}}}, "activation_over_the_host's_own_atom_eV": {"count": 2, "mean": {"r²SCAN": -1.35, "PBEsol": -1.35, "RPBE": -1.28}, "r²SCAN's_range": [-1.46, -1.24], "r²SCAN's_standard_error": 0.11, "methods'_agreement_beyond_0.05_eV": {"on_each_member's_sign": {"agree": 2, "disagree": 0}, "on_each_pair's_order": {"agree": 1, "disagree": 0}}}}}, "hops": [{"hop": 1, "cell": 1, "between_sites_of": "Ti", "no_binding": "Beside the vacancy the guest led to an arrangement that is lower for the host's own atom too, and that gain would count as binding.", "doubts": ["Some of these results are doubtful; see the notes after them."], "barrier_eV": {"r²SCAN": 1.19, "PBEsol": 1.39, "RPBE": 1.09}, "end_over_start_eV": {"r²SCAN": 1.19, "PBEsol": 1.39, "RPBE": 1.09}, "substitution_energy_eV": {"r²SCAN": 5.23, "PBEsol": 4.94, "RPBE": 4.91}, "barrier_of_the_host's_own_atom_eV": {"r²SCAN": 1.59, "PBEsol": 1.57, "RPBE": 1.51}, "vacancy's_formation_energy_with_no_guest_eV": {"PBEsol": 3.95, "RPBE": 3.15}, "log10_of_the_hop's_rate_per_s": {"100 °C": {"r²SCAN": -3.1, "PBEsol": -5.8, "RPBE": -1.8, "spread": 4.0}, "400 °C": {"r²SCAN": 4.3, "PBEsol": 2.8, "RPBE": 5.0, "spread": 2.2}}, "in_r²SCAN": {"with_no_vacancy": {"distance_from_the_site_Å": 0.7, "neighbours": {"B": {"count": 1, "shortest_Å": 2.58, "mean_Å": 2.58}, "N": {"count": 2, "shortest_Å": 2.42, "mean_Å": 2.49}, "Ti": {"count": 7, "shortest_Å": 2.68, "mean_Å": 3.05}}, "charge_e": 0.02, "volume_Å³": 26.2, "moment_μB": 0.0}, "at_the_start": {"neighbours": {"B": {"count": 1, "shortest_Å": 2.48, "mean_Å": 2.48}, "N": {"count": 3, "shortest_Å": 2.55, "mean_Å": 2.58}, "Ti": {"count": 6, "shortest_Å": 2.94, "mean_Å": 3.09}}, "charge_e": 0.43, "volume_Å³": 25.6, "moment_μB": 0.0, "atoms_near": "B -0.14 -1.02 -2.26; N 1.69 1.78 0.69; N -1.66 1.77 0.88; N -2.23 -1.31 0.20; Ti 1.83 -2.10 -0.94; Ti 1.34 -1.56 2.14; Ti -1.17 -2.59 -0.95; Ti 0.02 2.95 0.55; N 0.00 -2.92 0.74; B 2.81 0.91 0.70; Ti -2.12 0.36 -2.42; N -1.39 2.25 -1.88; Ti -3.21 0.42 0.99; N 2.67 -0.70 -2.01"}, "at_the_top": {"neighbours": {"B": {"count": 1, "shortest_Å": 2.32, "mean_Å": 2.32}, "N": {"count": 2, "shortest_Å": 2.25, "mean_Å": 2.34}, "Ti": {"count": 6, "shortest_Å": 2.88, "mean_Å": 3.21}}, "charge_e": 1.17, "volume_Å³": 20.8, "moment_μB": 0.0, "cell's_moment_μB": 0.8, "atoms_near": "N -1.93 1.02 -0.56; B -0.74 -1.97 -0.98; N 0.14 0.16 -2.42; N 1.24 0.73 2.32; B -0.79 -0.97 -2.48; N 2.21 -1.54 -0.80; Ti -0.32 1.95 2.10; N 2.31 1.39 -1.04; N -1.91 0.51 2.26; Ti -2.74 -0.70 -1.21; B 2.33 -0.17 2.21; Ti 2.49 1.94 0.90; Ti 1.58 -2.90 0.29; Ti 1.31 -1.81 -2.46; Ti -1.66 1.55 -2.54; N 0.85 3.22 0.91; Ti -3.04 1.58 0.94"}, "moving_most_across_the_top": "N, 5.3 Å from the guest", "at_the_end": {"neighbours": {"B": {"count": 1, "shortest_Å": 2.32, "mean_Å": 2.32}, "N": {"count": 2, "shortest_Å": 2.25, "mean_Å": 2.34}, "Ti": {"count": 6, "shortest_Å": 2.88, "mean_Å": 3.21}}, "charge_e": 1.17, "volume_Å³": 20.8, "moment_μB": 0.0, "cell's_moment_μB": 0.8}, "jump_Å": 1.77, "neighbours_left_behind": 6, "other_atoms_that_moved_over_1_Å": ["N 1.0"], "band": [[0.0, 0.0], [0.4, 0.09], [0.9, 0.1], [1.3, 0.37], [1.8, 0.41], [1.8, 0.65], [1.8, 1.09], [1.8, 1.18]], "band's_warnings": ["barrier_unreliable"], "other_bands'_tops_eV": ["1.18 (to no well)"], "moved_with_spin": false, "rise_in_the_cell's_pressure_from_start_to_top_GPa": 1.44, "estimated_change_at_a_relaxed_volume_eV": {"barrier": -0.14}}, "notes_on_the_results": {"doubts": ["The motion across the top is chiefly that of other atoms, so the barrier of the hopping atom's own step may differ.", "The end lies under 0.05 eV below the top, on the band or in the single points, so the guest may fall straight back.", "At the start, a host atom lies over 1 Å from its place in the hop of the host's own atom.", "At the end, a host atom lies over 1 Å from its place in the hop of the host's own atom."]}}, {"hop": 2, "cell": 2, "between_sites_of": "Ti", "no_barrier": "The guest hardly rests at its start, as its path rises by under 0.05 eV, on the band or in the single points.", "left_the_site": "With no vacancy beside it, the guest slid 1.1 Å off the site.", "no_binding": "The guest's places with and without the vacancy are 1.3 Å apart, so the difference between two sites might count as binding.", "substitution_energy_eV": {"r²SCAN": 5.04, "PBEsol": 4.85, "RPBE": 4.58}, "barrier_of_the_host's_own_atom_eV": {"r²SCAN": 1.58, "PBEsol": 1.79, "RPBE": 1.52}, "vacancy's_formation_energy_with_no_guest_eV": {"r²SCAN": 2.52, "PBEsol": 2.88, "RPBE": 2.03}, "in_r²SCAN": {"with_no_vacancy": {"distance_from_the_site_Å": 1.1, "neighbours": {"B": {"count": 1, "shortest_Å": 2.64, "mean_Å": 2.64}, "N": {"count": 2, "shortest_Å": 2.19, "mean_Å": 2.35}, "Ti": {"count": 7, "shortest_Å": 2.83, "mean_Å": 3.22}}, "charge_e": 0.41, "volume_Å³": 24.6, "moment_μB": 0.0}, "at_the_start": {"neighbours": {"B": {"count": 2, "shortest_Å": 2.52, "mean_Å": 2.53}, "N": {"count": 4, "shortest_Å": 2.33, "mean_Å": 2.43}, "Ti": {"count": 4, "shortest_Å": 3.15, "mean_Å": 3.27}}, "charge_e": 1.43, "volume_Å³": 20.3, "moment_μB": 0.0, "atoms_near": "N -0.29 -2.09 -0.97; N -0.58 1.05 -2.02; N -1.28 0.47 2.07; B 2.24 1.17 0.01; B 0.68 0.40 -2.42; N 2.39 0.09 0.98; B 2.14 0.72 -1.65; B -0.30 1.55 2.32; B 1.18 2.55 0.23; N 0.12 2.56 1.29; Ti -1.98 -1.28 2.09; Ti 1.73 -0.55 2.66; Ti -1.37 -1.46 -2.60; Ti 1.62 -1.92 -2.32; N 0.65 -0.61 -3.46"}}}, {"hop": 3, "cell": 2, "between_sites_of": "Ti", "barrier_eV": {"r²SCAN": 0.16, "PBEsol": 0.02, "RPBE": 0.14}, "end_over_start_eV": {"r²SCAN": -0.03, "PBEsol": -0.13, "RPBE": -0.03}, "substitution_energy_eV": {"r²SCAN": 6.51, "PBEsol": 5.93, "RPBE": 5.92}, "binding_to_the_vacancy_eV": {"r²SCAN": 0.84, "PBEsol": 0.71, "RPBE": 0.74}, "activation_over_the_host's_own_atom_eV": {"r²SCAN": -1.24, "PBEsol": -1.18, "RPBE": -1.18}, "barrier_of_the_host's_own_atom_eV": {"r²SCAN": 0.56, "PBEsol": 0.5, "RPBE": 0.58}, "vacancy's_formation_energy_with_no_guest_eV": {"r²SCAN": 2.94, "PBEsol": 3.47, "RPBE": 2.65}, "log10_of_the_hop's_rate_per_s": {"100 °C": {"r²SCAN": 10.7, "PBEsol": 12.6, "RPBE": 10.9, "spread": 1.9}, "400 °C": {"r²SCAN": 11.9, "PBEsol": 13.0, "RPBE": 12.1, "spread": 1.1}}, "in_r²SCAN": {"with_no_vacancy": {"distance_from_the_site_Å": 0.3, "neighbours": {"B": {"count": 1, "shortest_Å": 2.41, "mean_Å": 2.41}, "N": {"count": 4, "shortest_Å": 2.33, "mean_Å": 2.41}, "Ti": {"count": 7, "shortest_Å": 2.74, "mean_Å": 3.1}}, "charge_e": 0.96, "volume_Å³": 18.1, "moment_μB": 0.0}, "at_the_start": {"neighbours": {"B": {"count": 3, "shortest_Å": 2.57, "mean_Å": 2.63}, "N": {"count": 3, "shortest_Å": 2.21, "mean_Å": 2.35}, "Ti": {"count": 4, "shortest_Å": 2.83, "mean_Å": 3.06}}, "charge_e": 1.23, "volume_Å³": 18.8, "moment_μB": 0.0, "cell's_moment_μB": 0.7, "atoms_near": "N 1.38 0.44 1.67; N -1.73 -1.22 0.76; B -2.18 0.00 1.36; N 0.64 0.07 -2.52; B 0.06 2.60 0.30; N 0.99 2.32 -0.85; B 2.54 -0.19 0.89; N 2.53 -0.99 -0.32; Ti -2.64 -0.31 -0.98; Ti 1.55 -1.49 -1.96; N 0.35 -2.77 -1.21; N -2.19 1.68 -1.42; N -1.71 0.75 2.49; Ti -2.23 2.12 0.55; Ti 2.45 2.20 0.79"}, "at_the_top": {"neighbours": {"B": {"count": 2, "shortest_Å": 2.68, "mean_Å": 2.68}, "N": {"count": 4, "shortest_Å": 2.33, "mean_Å": 2.39}, "Ti": {"count": 4, "shortest_Å": 2.93, "mean_Å": 3.2}}, "charge_e": 1.36, "volume_Å³": 19.8, "moment_μB": 0.0, "cell's_moment_μB": 0.7, "atoms_near": "N 0.43 -1.83 -1.38; N -2.26 -0.25 0.69; N 1.28 1.30 1.60; N 2.39 -0.14 -0.38; N 0.44 0.93 -2.43; B -2.17 1.08 1.13; B 2.45 0.70 0.82; Ti 1.79 -0.39 -2.28; Ti -2.66 0.66 -1.09; B 1.24 -2.84 -0.68; N 1.66 -1.77 2.14; N -1.74 1.67 2.34; Ti -1.21 -2.92 -1.26; N 0.86 3.20 -0.89; N -2.70 -1.45 -1.56; B -0.05 3.47 0.22; Ti -2.48 -1.68 1.87; B 1.65 -2.92 1.17; B -1.16 -3.20 1.06"}, "moving_most_across_the_top": "the guest", "at_the_end": {"neighbours": {"B": {"count": 1, "shortest_Å": 2.7, "mean_Å": 2.7}, "N": {"count": 4, "shortest_Å": 2.32, "mean_Å": 2.45}, "Ti": {"count": 5, "shortest_Å": 2.96, "mean_Å": 3.19}}, "charge_e": 1.26, "volume_Å³": 20.1, "moment_μB": 0.0}, "jump_Å": 1.52, "neighbours_left_behind": 5, "other_atoms_that_moved_over_1_Å": [], "band": [[0.0, 0.0], [0.2, 0.06], [0.5, 0.11], [0.7, 0.12], [0.9, 0.14], [1.1, 0.06], [1.3, -0.03], [1.5, -0.06]], "moved_with_spin": false, "rise_in_the_cell's_pressure_from_start_to_top_GPa": -0.39, "estimated_change_at_a_relaxed_volume_eV": {"barrier": 0.02}}, "notes_on_the_results": {"doubts": ["At the end, a host atom lies over 1 Å from its place in the hop of the host's own atom."]}}, {"hop": 4, "cell": 3, "between_sites_of": "Ti", "barrier_eV": {"r²SCAN": 0.12, "PBEsol": 0.08, "RPBE": 0.08}, "end_over_start_eV": {"r²SCAN": -1.19, "PBEsol": -1.35, "RPBE": -1.19}, "substitution_energy_eV": {"r²SCAN": 7.04, "PBEsol": 6.8, "RPBE": 6.47}, "binding_to_the_vacancy_eV": {"r²SCAN": 0.53, "PBEsol": 0.5, "RPBE": 0.43}, "activation_over_the_host's_own_atom_eV": {"r²SCAN": -1.46, "PBEsol": -1.52, "RPBE": -1.39}, "barrier_of_the_host's_own_atom_eV": {"r²SCAN": 1.06, "PBEsol": 1.11, "RPBE": 1.04}, "vacancy's_formation_energy_with_no_guest_eV": {"PBEsol": 3.96, "RPBE": 3.14}, "log10_of_the_hop's_rate_per_s": {"100 °C": {"r²SCAN": 11.3, "PBEsol": 11.8, "RPBE": 11.8, "spread": 0.5}, "400 °C": {"r²SCAN": 12.3, "PBEsol": 12.5, "RPBE": 12.5, "spread": 0.2}}, "in_r²SCAN": {"with_no_vacancy": {"distance_from_the_site_Å": 0.2, "neighbours": {"B": {"count": 3, "shortest_Å": 2.54, "mean_Å": 2.57}, "N": {"count": 4, "shortest_Å": 2.21, "mean_Å": 2.39}, "Ti": {"count": 6, "shortest_Å": 2.67, "mean_Å": 2.97}}, "charge_e": 0.63, "volume_Å³": 19.4, "moment_μB": 0.0}, "at_the_start": {"neighbours": {"B": {"count": 2, "shortest_Å": 2.35, "mean_Å": 2.46}, "N": {"count": 3, "shortest_Å": 2.26, "mean_Å": 2.4}, "Ti": {"count": 5, "shortest_Å": 3.05, "mean_Å": 3.22}}, "charge_e": 0.95, "volume_Å³": 21.2, "moment_μB": 0.0, "atoms_near": "N -1.58 0.82 1.40; B -1.55 -0.60 1.65; N 2.03 -1.08 -0.64; N -1.22 0.79 -2.11; B 1.46 0.24 2.10; N 1.89 1.82 -0.74; B 0.78 2.72 -0.96; Ti 1.19 -2.72 0.70; Ti 1.48 -1.00 -2.53; Ti -1.47 2.64 0.90; Ti 3.24 0.45 -0.30; N -0.54 -3.22 -0.38; B -1.24 -0.27 -3.08; N 2.78 0.82 1.75; N 0.21 3.44 0.19; N 0.78 0.37 3.40; Ti 0.07 -1.55 3.17; Ti 2.04 2.66 1.10; Ti -1.87 -2.81 1.06"}, "at_the_top": {"neighbours": {"B": {"count": 1, "shortest_Å": 2.31, "mean_Å": 2.31}, "N": {"count": 3, "shortest_Å": 2.25, "mean_Å": 2.34}, "Ti": {"count": 4, "shortest_Å": 3.05, "mean_Å": 3.21}}, "charge_e": 1.16, "volume_Å³": 21.1, "moment_μB": 0.0, "atoms_near": "N -1.00 0.90 -1.80; N -1.10 0.95 1.71; B -1.10 -0.48 1.97; N 2.31 -0.98 -0.36; N 2.15 1.87 -0.36; B -0.96 -0.17 -2.79; Ti 1.84 -0.91 -2.26; N -0.20 -3.05 -0.07; B 1.07 2.82 -0.57; Ti 1.53 -2.58 1.07; Ti -1.15 2.77 1.21; B 1.95 0.15 2.67; Ti -1.52 -2.65 1.39; B 0.80 -3.15 -1.14; Ti 3.50 0.51 0.07; N -3.55 0.45 -0.03"}, "moving_most_across_the_top": "the guest", "at_the_end": {"neighbours": {"B": {"count": 3, "shortest_Å": 2.58, "mean_Å": 2.66}, "N": {"count": 4, "shortest_Å": 2.32, "mean_Å": 2.47}, "Ti": {"count": 7, "shortest_Å": 3.02, "mean_Å": 3.25}}, "charge_e": 1.19, "volume_Å³": 19.1, "moment_μB": 0.0, "cell's_moment_μB": 2.1}, "jump_Å": 2.18, "neighbours_left_behind": 7, "other_atoms_that_moved_over_1_Å": [], "band": [[0.0, 0.0], [0.3, 0.08], [0.5, 0.09], [0.7, 0.06], [1.1, -0.23], [1.5, -0.65], [1.8, -0.95], [2.1, -1.21], [2.2, -1.29]], "moved_with_spin": false, "rise_in_the_cell's_pressure_from_start_to_top_GPa": -0.05, "estimated_change_at_a_relaxed_volume_eV": {"barrier": 0.01}}}], "run_times": ["r²SCAN relaxations and elastic bands in our DFT code, for a hop into a vacancy, 4 runs (119 atoms): 24 to 37 s each on one H200.", "searches for lower electronic states, and single points in r²SCAN, PBEsol and RPBE, in our DFT code, 6 runs (119 to 120 atoms): 26 to 88 s each on one H200.", "a search for paths on the learned potential PET-MAD-S 1.6, 4 runs (119 atoms): 543 to 665 s each on 4 vCPUs (AMD EPYC, Intel Xeon).", "r²SCAN relaxations and elastic bands in our DFT code, for a hop into a vacancy, 4 runs (119 atoms): 25 to 79 s each on one H100.", "searches for lower electronic states, and single points in r²SCAN, PBEsol and RPBE, in our DFT code, 9 runs (119 to 120 atoms): 28 to 98 s each on one H100.", "r²SCAN relaxations in our DFT code, of a guest on the host's site, 4 runs (120 atoms): 163 to 190 s each on 8 vCPUs (AMD EPYC 9755).", "r²SCAN relaxation of an element's crystal in our DFT code, 2 runs (2 atoms): 12 to 18 s each on 8 vCPUs (AMD EPYC).", "PBEsol relaxation of an element's crystal in our DFT code, 2 runs (2 atoms): 8 to 12 s each on 8 vCPUs (AMD EPYC).", "RPBE relaxation of an element's crystal in our DFT code, 2 runs (2 atoms): 8 to 13 s each on 8 vCPUs (AMD EPYC)."]}